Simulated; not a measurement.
{"formula": "CaO3", "space_group": "Aea2", "property": "elastic stiffness", "method": {"name": "r²SCAN, from the stresses under strains of about 1% with the atoms relaxed, at 0 K", "program": "dft", "known_error": "In our tests of r²SCAN on semiconductors and insulators without moments, the bulk modulus was typically 6% from the measured one (167 crystals), and the shear modulus 4%, mostly too high (57)."}, "notes": ["The constants are the independent ones, in Voigt's notation, with x along a and y in the plane of a and b.", "The first three moduli are a polycrystal's, as Hill's means of Reuss's and Voigt's bounds, and they give the sound speeds and the Debye temperature. The hydrostatic bulk modulus is a single crystal's, in the limit of zero pressure. The minimum conductivity is Cahill's estimate of what vibrations alone would carry in the same solid fully disordered, at high temperature, and isn't the crystal's.", "An elastically stable crystal can still have unstable vibrations.", "The remaining notes are on the crystal's structure and ground state.", "The gap in r²SCAN is typically 20 to 30% too narrow, by our tests."], "structure": {"cell": {"a": 5.656, "b": 6.08, "c": 5.607}, "sites": [["Ca", "4a", 0, 0, 0], ["O", "4a", 0, 0, 0.468], ["O", "8b", 0.1319, 0.1465, 0.6217]], "relaxed_in": "r²SCAN", "starting_structure": "a calculated one from the Open Quantum Materials Database"}, "values": {"bulk_modulus_GPa": 81.2, "shear_modulus_GPa": 29.0, "young_modulus_GPa": 77.8, "poisson_ratio": 0.34, "elastically_stable": true, "elastic_constants_GPa": {"C11": 97.3, "C12": 81.8, "C13": 54.6, "C22": 128, "C23": 67.2, "C33": 114, "C44": 26.5, "C55": 37.4, "C66": 46.9}, "density_g_per_cm3": 3.03, "hydrostatic_bulk_modulus_GPa": 79.3, "bulk_modulus_bounds_GPa": [79.3, 83.0], "shear_modulus_bounds_GPa": [26.8, 31.2], "universal_anisotropy_index": 0.88, "bulk_over_shear_modulus": 2.8, "young_moduli_along_x_y_z_GPa": [43.3, 53.8, 76.1], "linear_compressibilities_along_x_y_z_per_TPa": [6.72, 0.89, 5.01], "longitudinal_sound_speed_km_per_s": 6.28, "transverse_sound_speed_km_per_s": 3.09, "mean_sound_speed_km_per_s": 3.47, "debye_temperature_K": 451, "minimum_lattice_thermal_conductivity_W_per_m_K": 1.3}, "ground_state": {"method": "r²SCAN", "program": "dft", "energy_above_hull_meV_per_atom": 89, "magnetic_order": "none"}, "run_times": {"this_property": ["r²SCAN relaxation in a fixed cell for the elastic constants, 6 runs (8 atoms, 192 k-points): from 8 s to 10 s (both of those: 5 steps) on 16 vCPUs (AMD EPYC), summing to 54 s.", "r²SCAN relaxation in a fixed cell for the elastic constants (8 atoms, 192 k-points, 1 step): 9 s on 4 vCPUs (AMD EPYC).", "Together these used 15 vCPU-minutes."]}}